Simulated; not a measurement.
{"formula": "Li4CuMn3(PO4)4", "space_group": "Pm", "property": "Bader charges", "method": {"name": "r²SCAN+U (U = 1.7 eV on Mn), with Bader's analysis of the density", "program": "our DFT code", "known_error": "In our tests on over 100 crystals, our DFT code's and VASP's mean charges of an element differed by 0.01 e in the median, and by about 0.3 e at most, in perchlorates, where our DFT code's match a calculation with all the electrons."}, "notes": ["Sites are numbered by element in the order of the structure's list, and are given only where an element's atoms differ by 0.05 e or more.", "A Bader charge is not an oxidation state: in a salt it's usually smaller, and in an alloy it also counts how the atoms share the space.", "Our own script averages the atoms' charges, and gives any maximum of the density on a bond between two like atoms of a non-metal or metalloid to those atoms.", "The remaining notes are on the crystal's structure and ground state.", "r²SCAN binds monovalent Cu in oxides too weakly against divalent Cu and the metal, by about 0.1 eV for each Cu atom in our test against measurement. So it makes Cu₂O unstable against CuO and Cu, though the real one is stable.", "r²SCAN+U can choose the wrong magnetic order, or give one to a crystal that really has none."], "caution": "The crystal's structure or ground state is in some doubt; see the notes after the results.", "values": {"mean_charges_e": {"Li": 0.91, "Cu": 1.3, "Mn": 1.6, "P": 3.86, "O": -1.57}, "charges_of_unlike_sites_e": {"O1": -1.52, "O2": -1.6, "O3": -1.53, "O4": -1.6, "O5": -1.6, "O6": -1.6, "O7": -1.6, "O8": -1.59, "O9": -1.58, "O10": -1.57, "O11": -1.58, "O12": -1.53}, "mean_basin_volumes_Å3": {"Li": 3.2, "Cu": 9.8, "Mn": 10.3, "P": 2.8, "O": 14.5}}, "structure": {"cell": {"a": 4.723, "b": 6.11, "c": 10.258, "beta": 91.22}, "sites": [["Li", "2c", 0, 0.2516, 0], ["Li", "2c", 0.487, 0.2532, 0.4874], ["Cu", "1a", 0.9324, 0, 0.2794], ["Mn", "1a", 0.5184, 0, 0.7726], ["Mn", "1b", 0.0257, 0.5, 0.7109], ["Mn", "1b", 0.463, 0.5, 0.2101], ["P", "1a", 0.0704, 0, 0.5771], ["P", "1a", 0.4029, 0, 0.0932], ["P", "1b", 0.591, 0.5, 0.9], ["P", "1b", 0.9075, 0.5, 0.3993], ["O", "1a", 0.1792, 0, 0.4352], ["O", "1a", 0.2935, 0, 0.95], ["O", "1a", 0.7295, 0, 0.1046], ["O", "1a", 0.7485, 0, 0.5825], ["O", "1b", 0.2298, 0.5, 0.4008], ["O", "1b", 0.268, 0.5, 0.8964], ["O", "1b", 0.7185, 0.5, 0.0395], ["O", "1b", 0.7792, 0.5, 0.5365], ["O", "2c", 0.2107, 0.2, 0.6464], ["O", "2c", 0.2705, 0.2035, 0.1572], ["O", "2c", 0.7198, 0.2985, 0.8297], ["O", "2c", 0.7747, 0.2994, 0.327]], "relaxed_in": "r²SCAN+U (U = 1.7 eV on Mn)", "starting_structure": "a calculated one from the Materials Project"}, "ground_state": {"method": "r²SCAN+U", "program": "our DFT code", "energy_above_hull_meV_per_atom": 8, "magnetic_order": "ferrimagnetic", "kind_of_order_is_decided_in_this_method": false}, "notes_on_the_results": {"notes": ["The remaining notes are on the crystal's structure and ground state.", "The magnetic order is undecided, since the lowest states are too close to rank with confidence.", "The crystal has moments on Cu, which has no U, and in our tests on such compounds the gap in r²SCAN+U was typically a third of HSE06's."]}, "run_times": {"this_property": ["Our DFT code, r²SCAN+U single point with Bader charges (28 atoms, 128 k-points, spin-polarised): 98 s on 16 vCPUs (Intel Xeon)."]}}